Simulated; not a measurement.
{"formula": "Ba5Bi3O11", "space_group": "Amm2", "property": "relaxed structure and formation energy", "method": {"name": "r²SCAN", "program": "dft", "known_error": "On oxides and halides in our tests, it missed measured formation enthalpies by 0.07 eV per atom and volumes by 1% on average. Its competing phases and elements may have used any of our builds. Put on one zero, their energies agreed within 0.13 meV per atom in nine of ten, but about one magnetic run in fifty ended in another state."}, "notes": ["The values with spin–orbit coupling rest on a further run, with no atom moved and the spins started along c. All the others leave it out. In our tests on four compounds of Pb, formation energies lay 0.12 eV per atom below measured enthalpies on average without the coupling, and 0.03 below with it.", "The hull is built from a list of measured and predicted phases of these elements, in the same method. Most of those were relaxed by a learned potential and then loosely by DFT, which in a few left the potential's cell as it was.", "Without spin–orbit coupling, which lowers free atoms of Tl, Pb, Bi and Po, the cohesive energy is too high.", "A label such as Ba1 counts that element's sites, in the structure's order.", "The formation energy is relative to bcc Ba, rhombohedral Bi and O₂ molecules.", "Our list of phases has no other structure of this formula, so none was compared.", "The relaxed crystal is itself among the listed phases, one from the Materials Project.", "Without a U, r²SCAN can turn an insulating oxide or halide with moments into a metal.", "r²SCAN can give a metal moments that are too large, or that the real one lacks, and can choose the wrong order."], "caution": "Some of these results are doubtful; see the notes after them.", "values": {"formation_energy_eV_per_atom": -2.101, "energy_above_hull_meV_per_atom": 75, "cohesive_energy_eV_per_atom": 4.64, "band_gap_eV": 0.0, "states_at_fermi_level_per_eV_per_atom": 0.03, "unenhanced_sommerfeld_coefficient_mJ_per_K2_per_mol_of_atoms": 0.06, "density_g_per_cm3": 7.05, "volume_Å3_per_atom": 18.47, "magnetic_order": "antiferromagnetic", "kind_of_order_is_decided_in_this_method": true, "net_moment_μB_per_formula_unit": 0.0, "formation_energy_with_spin_orbit_eV_per_atom": -2.029, "band_gap_with_spin_orbit_eV": 0.0, "states_at_fermi_level_with_spin_orbit_per_eV_per_atom": 0.02, "dimensions_of_bonding": 3, "is_polar": true, "nearest_neighbours_Å": {"Bi–O": 2.08, "Ba–O": 2.41}, "neighbours": {"Ba1": "5 O (1 at 2.41, 2 at 2.47 and 2 at 2.77 Å)", "Ba2": "10 O at 2.66 to 3.33 Å", "Bi1": "5 O (1 at 2.08, 2 at 2.16 and 2 at 2.28 Å) [BiO₅ trigonal bipyramid]", "Bi2": "6 O (2 at 2.10, 3 at 2.11 and 1 at 2.13 Å) [BiO₆ octahedron]", "Bi3": "6 O at 2.22 to 2.34 Å [BiO₆ octahedron, angles 84 to 96°]", "O1 and O5": "1 Bi at 2.08 to 2.10 Å and 5 Ba (1 at 2.41 to 2.47 and 4 at 3.07 to 3.33 Å)", "O2, O3 and O7": "2 Bi at 2.11 to 2.34 Å (178 to 180° apart) and 4 Ba at 2.95 to 3.08 Å", "O4": "2 Bi at 2.28 and 2.29 Å (174° apart) and 4 Ba (2 at 2.92 and 2 at 3.32 Å)", "O6": "1 Bi at 2.16 Å and 3 Ba (2 at 2.66 and 1 at 2.77 Å)"}, "shortest_distances_of_other_pairs_Å": {"Ba–Bi": 3.69, "Ba–Ba": 3.88}, "lowest_mixture_of_other_formulas": [{"formula": "Ba3Bi2O7", "space_group": "P2_1/m", "share_of_atoms": 0.632, "formation_energy_eV_per_atom": -2.144, "structure_is_by_analogy": true}, {"formula": "Ba2BiO4", "space_group": "P1", "share_of_atoms": 0.368, "formation_energy_eV_per_atom": -2.232, "structure_is_by_analogy": true}], "energy_above_that_mixture_meV_per_atom": 75}, "structure": {"cell": {"a": 9.127, "b": 8.747, "c": 8.791}, "sites": [["Ba", "2a", 0, 0, 0], ["Ba", "8f", 0.2741, 0.2474, 0.2298], ["Bi", "2a", 0, 0, 0.5106], ["Bi", "2b", 0.5, 0, -0.0188], ["Bi", "2b", 0.5, 0, 0.4888], ["O", "2a", 0, 0, 0.2743], ["O", "2b", 0.5, 0, 0.2231], ["O", "2b", 0.5, 0, 0.7415], ["O", "4c", 0.25, 0, 0.5144], ["O", "4c", 0.2698, 0, -0.0279], ["O", "4d", 0, 0.2136, 0.6344], ["O", "4e", 0.5, 0.2415, -0.0107]], "relaxed_in": "r²SCAN", "before_relaxation": {"source": "a calculated one from the Materials Project", "space_group": "Amm2", "cell": {"a": 9.235, "b": 8.883, "c": 8.889}, "sites": [["Ba", "2a", 0, 0, 0], ["Ba", "8f", 0.2719, 0.2342, 0.2413], ["Bi", "2a", 0, 0, 0.5141], ["Bi", "2b", 0.5, 0, 0.0008], ["Bi", "2b", 0.5, 0, 0.5086], ["O", "2a", 0, 0, 0.2779], ["O", "2b", 0.5, 0, 0.2499], ["O", "2b", 0.5, 0, 0.7614], ["O", "4c", 0.2497, 0, 0.5103], ["O", "4c", 0.2679, 0, 0.0075], ["O", "4d", 0, 0.2175, 0.6303], ["O", "4e", 0.5, 0.2438, 0.018]]}}, "notes_on_the_results": {"notes": ["DFT reaches this structure both by itself and after a learned potential has taken the relaxation's first steps. No distortion of lower symmetry was looked for, except any that an order of spins or orbitals brings, so the crystal may be unstable against one.", "The states at the Fermi level are averaged over about 0.1 eV. Its bands overlap so little that this average may be what gives it most of them, so they and the Sommerfeld coefficient are only rough.", "Through its 5 O, Ba1 shares faces with 4 Ba, and corners with 4 Ba (Ba–O–Ba 95°) and 5 Bi. Through its 10 O, Ba2 shares faces with 6 Ba and 4 Bi, edges with 1 Ba and 2 Bi, and corners with 10 Ba. Through its 5 O, Bi1 shares edges with 8 Ba, and corners with 3 Ba and 2 Bi (Bi–O–Bi 174°). Through its 6 O, Bi2 shares faces with 8 Ba, and corners with 2 Ba and 4 Bi (Bi–O–Bi 178 to 180°). Through its 6 O, Bi3 shares faces with 8 Ba, and corners with 6 Bi (Bi–O–Bi 174 to 180°).", "Any gap is under 0.05 eV, as the valence and conduction bands touch or nearly do.", "With spin–orbit coupling it has no gap, as the valence and conduction bands touch.", "By the formula's charges, its Bi has a partly filled s shell, so in the real crystal those ions may split into two valences, and have no moments. In our tests the lowest forms of BaBiO₃, SrBiO₃ and BiO₂ had two Bi sites and no moments."]}, "run_times": {"relaxation_and_ground_state": ["The learned potential PET-MAD, first guess at the structure, which DFT may not use (19 atoms): 10 s on 4 vCPUs (Intel Xeon).", "r²SCAN single point, 4 runs (spin-polarised): from 3 s (19 atoms, 32 k-points) to 5 s (38 atoms, 128 k-points) on one H100 GPU, summing to 15 s.", "r²SCAN single point, 7 runs (light settings): from 12 s (19 atoms, 72 k-points) to 96 s (19 atoms, 72 k-points, spin-polarised) on 4 vCPUs, summing to 5.6 min.", "r²SCAN single point, 4 runs (spin-polarised): from 18 s (19 atoms, 72 k-points, light settings) to 24 s (38 atoms, 36 k-points, light settings) on 16 vCPUs, summing to 84 s.", "r²SCAN relaxation, 2 runs (spin-polarised): 64 s (19 atoms, 108 k-points, 9 steps) and 94 s (38 atoms, 128 k-points, 6 steps) on 16 vCPUs.", "r²SCAN relaxation (19 atoms, 36 k-points, spin-polarised, 7 steps): 76 s on 4 vCPUs (Intel Xeon Platinum 8375C).", "r²SCAN single point with band energies, 2 runs (38 atoms, 128 k-points, spin-polarised): 6 s (bands at 34 k-points) and 8 s (bands at 80 k-points) on one H100 GPU.", "r²SCAN single point with band energies (38 atoms, 128 k-points, bands at 15 k-points, spin-polarised): 2.6 min on 16 vCPUs (Intel Xeon).", "r²SCAN single point with density of states (38 atoms, 32 k-points, 256-point k-mesh for the density of states, spin-polarised): 82 s on 16 vCPUs (AMD EPYC).", "r²SCAN+SOC single point with density of states (38 atoms, 32 k-points, 256-point k-mesh for the density of states): 25 min on 16 vCPUs (Intel Xeon).", "r²SCAN+SOC single point with band energies (38 atoms, 32 k-points, bands at 11 k-points): 28 s on one H100 GPU.", "Together these used 9.2 vCPU-hours and 57 s of an H100."]}}